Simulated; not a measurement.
{"formula": "TeSe5", "space_group": "C2", "property": "quasiparticle band gap", "method": {"name": "G₀W₀ from r²SCAN, without phonons or spin–orbit coupling, but for the values that name the coupling", "program": "dft", "known_error": "In our tests on 16 semiconductors with heavy atoms, none an oxide, G₀W₀ from r²SCAN missed the measured band gap by 0.2 eV on average without spin–orbit coupling, and by 0.13 with it."}, "notes": ["For the gap with spin–orbit coupling, each band edge is moved as the coupling moves it in r²SCAN.", "The DFT code gives the quasiparticle levels, and our own scripts extrapolate them in plane waves and k-points and interpolate them onto a denser mesh of k-points.", "Coordinates of k are in the reciprocal axes of the conventional cell."], "structure": {"cell": {"a": 7.542, "b": 4.278, "c": 10.382, "beta": 90.66}, "sites": [["Te", "2a", 0, 0, 0], ["Se", "2b", 0, 0.9516, 0.5], ["Se", "4c", 0.1146, 0.6126, 0.3391], ["Se", "4c", 0.1149, 0.6164, 0.824]], "relaxed_in": "r²SCAN+rVV10", "starting_structure": "a calculated one, made by putting other elements into a structure from the Materials Project or the Crystallography Open Database and relaxing it with the learned potential PET-OMat"}, "values": {"band_gap_eV": 1.37, "gap_type": "indirect", "valence_top_at": "near k = (0.75, 0.4, −0.03)", "conduction_bottom_at": "near k = (1, 0.33, 0)", "least_direct_gap_eV": 1.5, "least_direct_gap_at": "near k = (0.97, 0.34, −0.02)", "numerical_error_eV": 0.06, "quasiparticle_weight_at_valence_top": 0.74, "quasiparticle_weight_at_conduction_bottom": 0.75, "gap_between_the_same_states_in_r²SCAN_eV": 0.92, "gap_between_the_same_states_with_bare_exchange_eV": 5.9, "band_gap_with_spin_orbit_eV": 1.33, "gap_type_with_spin_orbit": "indirect, but nearly direct", "valence_top_with_spin_orbit_at": "near k = (0.99, 0.31, 0.12)", "least_direct_gap_with_spin_orbit_eV": 1.38}, "ground_state": {"method": "r²SCAN+rVV10", "program": "dft", "energy_above_hull_meV_per_atom": 1, "band_gap_eV": 0.91, "band_gap_with_spin_orbit_eV": 0.88, "magnetic_order": "none"}, "notes_on_the_results": {"notes": ["G₀W₀ starts from r²SCAN without rVV10, whose gap on this structure is 0.92 eV.", "At their nearest, the two edges' k-points lie 0.23 Å⁻¹ apart.", "On 24 k-points, with the screening and the empty bands cut off at 100 eV, G₀W₀'s gap is an unconverged 1.36 eV. Extrapolating the mesh, from 12 and 24 points, changes that by −0.02 eV. Extrapolating the basis, by runs with harder PAW files and cutoffs of up to 260 eV on a coarser mesh, and by a remainder that is fitted to higher cutoffs in small cells, changes it by +0.03 eV. An edge lies between the mesh's points, where the correction is interpolated. The numerical error is about ±0.06 eV, mostly from the basis.", "The remaining notes are on the crystal's structure and ground state.", "The crystal's relaxation began in space group P1 with 6 atoms in the primitive cell, and ended within 0.03 Å of the higher symmetry of space group C2."]}, "run_times": {"this_property": ["G₀W₀@r²SCAN quasiparticle energies with their ground state, 6 runs (6 atoms): from 11 s (4 k-points, 428 bands, 100 eV screening cutoff) to 2.8 min (4 k-points, 1,642 bands, 260 eV screening cutoff) on 4 vCPUs, summing to 5.5 min.", "r²SCAN+rVV10 single point with band energies, 2 runs (6 atoms, 60 k-points): 10 s (bands at 14 k-points) and 10 s (bands at 5 k-points) on 4 vCPUs (AMD EPYC).", "r²SCAN single point, 2 runs (6 atoms): 14 s (60 k-points) and 28 s (252 k-points) on 4 vCPUs (Intel Xeon).", "r²SCAN single point with band energies, 4 runs (6 atoms, 60 k-points): from 8 s (bands at 15 k-points) to 53 s (bands at 166 k-points) on 4 vCPUs, summing to 93 s.", "r²SCAN+SOC single point with band energies (6 atoms, 60 k-points, with a search for the band edges over many further k-points): 22 s on 16 vCPUs (AMD EPYC).", "r²SCAN single point with band energies (6 atoms, 60 k-points, bands at 5 k-points): 9 s on 4 vCPUs (AMD EPYC).", "Together these used 39 vCPU-minutes."]}}